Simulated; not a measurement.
{"formula": "SrCu5Ga2", "space_group": "Immm", "property": "relaxed structure and formation energy", "method": {"name": "r²SCAN", "program": "dft", "known_error": "On alloys and other crystals with few anions or none in our tests, it missed measured formation enthalpies by 0.05 eV per atom and volumes by 1.5% on average. Its competing phases and elements may have used any of our builds. Put on one zero, their energies agreed within 0.13 meV per atom in nine of ten, but about one magnetic run in fifty ended in another state."}, "notes": ["A learned potential took the relaxation's first steps, and DFT finished it. No distortion of lower symmetry was looked for, except any that an order of spins or orbitals brings, so the crystal may be unstable against one.", "The hull is built from a list of measured and predicted phases of these elements, in the same method. Most of those were relaxed by a learned potential and then loosely by DFT, which in a few left the potential's cell as it was.", "In our tests the cohesive energies of 22 transition metals missed by 0.4 eV per atom on average, and a compound carries its elements' errors in proportion.", "The states at the Fermi level are averaged over about 0.1 eV.", "A label such as Cu1 counts that element's sites, in the structure's order.", "The formation energy is relative to fcc Sr (ferromagnetic in r²SCAN, unlike the real metal; the moments lower that metal by about 8 meV per Sr atom), fcc Cu and α-Ga.", "Our list of phases has no other structure of this formula, so none was compared."], "values": {"formation_energy_eV_per_atom": -0.097, "energy_above_hull_meV_per_atom": 128, "cohesive_energy_eV_per_atom": 3.47, "band_gap_eV": 0.0, "states_at_fermi_level_per_eV_per_atom": 0.39, "unenhanced_sommerfeld_coefficient_mJ_per_K2_per_mol_of_atoms": 0.92, "density_g_per_cm3": 6.97, "volume_Å3_per_atom": 16.23, "magnetic_order": "none", "dimensions_of_bonding": 3, "is_polar": false, "nearest_neighbours_Å": {"Cu–Cu": 2.41, "Cu–Ga": 2.41, "Sr–Ga": 3.17}, "neighbours": {"Sr": "4 Ga at 3.17 Å and 10 Cu (8 at 3.21 and 2 at 3.37 Å)", "Cu1": "2 Ga at 2.41 Å (180° apart), 8 Cu at 2.65 Å and 2 Sr at 3.37 Å [cuboctahedron]", "Cu2": "4 Cu (1 at 2.41, 1 at 2.62 and 2 at 2.65 Å), 3 Ga (1 at 2.47 and 2 at 2.56 Å) and 2 Sr at 3.21 Å [2 more Cu at 3.16 Å]", "Ga": "7 Cu (1 at 2.41, 2 at 2.47 and 4 at 2.56 Å) and 2 Sr at 3.17 Å"}, "shortest_distances_of_other_pairs_Å": {"Ga–Ga": 3.91, "Sr–Sr": 3.93}, "lowest_mixture_of_other_formulas": [{"formula": "Cu", "share_of_atoms": 0.625}, {"formula": "SrGa2", "space_group": "P6/mmm", "share_of_atoms": 0.375, "formation_energy_eV_per_atom": -0.602, "structure_is_from": "the Materials Project"}], "energy_above_that_mixture_meV_per_atom": 128}, "structure": {"cell": {"a": 3.934, "b": 6.747, "c": 9.783}, "sites": [["Sr", "2a", 0, 0, 0], ["Cu", "2d", 0.5, 0, 0.5], ["Cu", "8l", 0, 0.1784, 0.3663], ["Ga", "4j", 0.5, 0, 0.2537]], "relaxed_in": "r²SCAN", "before_relaxation": {"source": "a calculated one from the Alexandria database", "space_group": "Immm", "cell": {"a": 4.031, "b": 6.699, "c": 9.98}, "sites": [["Sr", "2a", 0, 0, 0], ["Cu", "2d", 0.5, 0, 0.5], ["Cu", "8l", 0, 0.1802, 0.3688], ["Ga", "4j", 0.5, 0, 0.2556]]}}, "notes_on_the_results": {"notes": ["No lower state came from starting with parallel spins."]}, "run_times": {"relaxation_and_ground_state": ["The learned potential PET-MAD, first guess at the structure, which DFT may not use (8 atoms): 11 s on 4 vCPUs (AMD EPYC).", "r²SCAN single point, 5 runs (8 atoms): from 8 s (288 k-points, light settings) to 23 s (675 k-points) on 4 vCPUs (Intel Xeon), summing to 70 s.", "r²SCAN relaxation, 2 runs (8 atoms, 5 steps): 10 s (288 k-points) and 15 s (675 k-points) on 16 vCPUs (Intel Xeon).", "r²SCAN single point with band energies (8 atoms, 320 k-points, bands at 286 k-points): 16 s on 16 vCPUs (Intel Xeon).", "Together these used 16 vCPU-minutes."]}}